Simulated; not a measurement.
{"formula": "Hf5ZrFe6", "space_group": "Cmmm", "property": "plasma frequency and Fermi velocity", "method": {"name": "r²SCAN", "program": "The DFT code and BoltzTraP2 26.3.1", "known_error": "In our tests on 28 metals, its plasma frequencies missed the measured ones by 13% in the median and were mostly too high, most of all in the magnets Fe and FeSn, at 1.7 and 2.6 times the measured."}, "notes": ["BoltzTraP2 interpolated the bands from 1222 irreducible k-points. The sums over the Fermi surface are at 300 K, without spin–orbit coupling. The plasma frequency is Drude's, unscreened. All electrons are taken to have one mean free path λ, which isn't calculated. Correlations that make electrons heavier are left out.", "These are the figures of the magnetic order that is given, and can change much with that order.", "The remaining notes are on the crystal's structure and ground state.", "r²SCAN puts the magnetic metals Cr, Fe and Co too low in energy beside many of their compounds, so one that has been made can seem unstable, most of all where that element is among its competing phases.", "r²SCAN can give a metal moments that are too large, or that the real one lacks, and can choose the wrong order."], "structure": {"cell": {"a": 4.459, "b": 13.38, "c": 6.236}, "sites": [["Hf", "2a", 0, 0, 0], ["Hf", "4i", 0, 0.3333, 0], ["Hf", "4j", 0, 0.3325, 0.5], ["Zr", "2d", 0, 0, 0.5], ["Fe", "4l", 0, 0.5, 0.2489], ["Fe", "8n", 0, 0.1672, 0.2494]], "relaxed_in": "r²SCAN", "starting_structure": "a calculated one from the Alexandria database"}, "values": {"plasma_frequency_eV": 3.75, "rms_fermi_velocity_1e5_m_per_s": 5.11, "resistivity_times_mean_free_path_1e-16_ohm_m2": 18.5, "lowest_plasma_frequency_eV": 3.11, "highest_plasma_frequency_eV": 4.07, "resistivity_times_mean_free_path_along_best_axis_1e-16_ohm_m2": 15.4, "resistivity_times_mean_free_path_along_worst_axis_1e-16_ohm_m2": 28.6}, "ground_state": {"method": "r²SCAN", "program": "dft", "energy_above_hull_meV_per_atom": 85, "magnetic_order": "antiferromagnetic"}, "notes_on_the_results": {"notes": ["The plasma frequency is 4.07 eV along a, 3.99 along b and 3.11 along c, with a root mean square of 3.75. On their own k-mesh, these sums have 0.32 states per eV and atom at the Fermi level.", "The resistivity times λ is 15.4 × 10⁻¹⁶ Ω m² along a, 16.2 along b and 28.6 along c, with a harmonic mean of 18.5."]}, "run_times": {"this_property": ["r²SCAN single point with band energies, 9 runs (12 atoms, 480 k-points, spin-polarised): from 41 s (bands at 83 k-points) to 3.7 min (bands at 408 k-points) on 16 vCPUs, summing to 17 min.", "BoltzTraP2, band interpolation and Boltzmann transport, 4 runs (12 atoms, 18 bands): from 5 s (83 irreducible k-points) to 13 s (1,222 irreducible k-points) on 4 vCPUs (Intel Xeon), summing to 30 s.", "Together these used 4.6 vCPU-hours."]}}